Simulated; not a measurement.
{"material": "amorphous In₆₂Sn₃₈ oxide", "family": "amorphous oxide semiconductors", "design": {"base": "Sn", "second": "In", "second_percent": 62, "third": null, "third_percent": 0, "fourth": null, "fourth_percent": 0}, "nominal_atomic_percent": {"In": 23.05, "O": 62.83, "Sn": 14.13}, "method": "One cell of this glass, which learned potentials quenched from the melt and DFT then relaxed. One cell's values scatter about the glass's. Springs kept the hot anions from pairing. So fast a quench leaves more disorder than a real glass has, and the composition may really crystallise or unmix. VASP then calculated the cells in r²SCAN+rVV10 at one k-point, without spin. A cell counts as relaxed if no force is over 0.15 eV/Å. A learned potential proposes how the ions follow a strain or a field, and directions in which it slides are pinned. That can leave one cell's modulus a fifth too high. The moduli are Voigt's averages, an upper bound. Neighbours are counted within 1.32 times the cation's usual distance to its three nearest anions, and their means are over the cations. The mean bond length averages each kind of bond's median. The formation energy is from the elements' crystals and molecules, whose runs had their own cutoff and k-meshes, with no correction. The electrons' responses are plain r²SCAN's. The spectrum is of independent electrons on a finer mesh, with the empty bands raised by HSE06's shift. Tauc's line is fitted where α is 30,000 to 200,000 per cm, and no gap is given where it ends well below the cells' lowest transitions. The index is at 633 nm, from ε∞ in a finite field, with that spectrum's dispersion.", "check_against_measurements": {"summary": "Against measurements on dense films and bulk glasses of oxides and oxynitrides, this method's mean error, and its root-mean-square error in a change, were: density 1% low and 5% (45 cases); Young's modulus 18% low and 21% (29 cases); index 1% high and 3% (34 cases); dielectric constant κ 3% low and 37% (76 cases); Tauc gap 13% low and 23% (31 cases, and 1 with no value). Over amorphous materials of all sorts, they were 1% high and 2% for 50 bond lengths, and 1% high and 13% for 53 coordination numbers. No formation energy or thermal conductivity was compared.", "properties": {"density": {"bar": "met", "least_change_taken_as_resolved": "12%"}, "Young's modulus": {"bar": "missed, with an error in a change of 21% (23% among films), against a bar of 11% and 64% for predicting no change", "least_change_taken_as_resolved": "26%"}, "refractive index": {"bar": "missed, with an error in a change of 4.1% among films, against a bar of 3.5% and 19% for predicting no change", "least_change_taken_as_resolved": "7%"}, "dielectric constant κ": {"bar": "missed, with an error in a change of 37% (45% among films), against a bar of 15% and 90% for predicting no change", "least_change_taken_as_resolved": "57%"}, "mean bond length": {"bar": "missed, with an error in a change of 2.7% among films, against a bar of 2% and 22% for predicting no change", "least_change_taken_as_resolved": "4%"}, "mean coordination number": {"bar": "missed, with an error in a change of 13% (15% among films), against a bar of 10% and 69% for predicting no change", "least_change_taken_as_resolved": "17%"}}}, "atoms_in_the_cell": {"In": 24, "O": 64, "Sn": 14}, "density_g_per_cm3": 6.612, "youngs_modulus_gpa": 117.324, "mean_coordination": 5.711, "mean_bond_length_angstrom": 2.117, "formation_energy_ev_per_atom": -1.764, "bulk_modulus_gpa": 110.655, "shear_modulus_gpa": 44.331, "failures": [], "structure_from_the_learned_potential": {"cubic_cell_side_angstrom": 11.101, "positions_angstrom": {"In": [[10.375, 7.788, 4.799], [8.049, 10.015, 4.538], [1.717, 6.508, 3.275], [0.386, 2.471, 8.898], [6.788, 6.257, 3.896], [2.393, 8.263, 0.009], [5.717, 0.727, 3.665], [5.619, 2.692, 0.931], [2.407, 10.913, 9.112], [0.387, 1.568, 3.548], [1.822, 5.308, 9.363], [1.192, 4.56, 6.244], [8.587, 8.832, 7.54], [9.768, 11.085, 9.563], [7.567, 2.764, 9.529], [9.271, 5.613, 8.013], [7.626, 8.805, 10.612], [6.389, 3.984, 6.376], [0.606, 3.814, 1.246], [6.268, 6.09, 8.871], [3.223, 3.661, 3.463], [4.346, 5.904, 1.105], [5.106, 11.012, 10.46], [4.998, 8.892, 2.191]], "O": [[3.145, 7.624, 1.86], [5.748, 9.223, 0.253], [8.976, 10.334, 0.407], [3.591, 10.193, 3.107], [9.358, 1.901, 10.351], [7.981, 7.457, 8.988], [5.423, 5.301, 5.112], [10.627, 3.431, 2.962], [2.02, 6.355, 7.41], [10.233, 7.255, 7.047], [10.818, 6.439, 2.482], [6.971, 1.729, 2.405], [7.402, 5.618, 7.125], [7.618, 3.327, 0.571], [1.42, 9.293, 6.513], [2.8, 5.425, 4.909], [9.821, 0.851, 2.256], [1.621, 0.209, 4.891], [1.194, 8.31, 4.064], [9.683, 9.612, 5.835], [7.428, 2.55, 7.47], [7.944, 10.19, 9.008], [4.779, 4.135, 2.106], [5.496, 3.45, 9.949], [3.64, 1.421, 9.758], [8.11, 4.82, 9.573], [6.39, 9.917, 3.334], [0.654, 0.657, 9.937], [2.254, 3.639, 8.059], [4.587, 2.322, 6.828], [1.71, 0.952, 7.395], [10.648, 9.666, 8.257], [2.213, 4.931, 2.073], [3.144, 6.348, 10.529], [4.611, 0.917, 1.394], [6.937, 9.093, 6.209], [9.984, 1.186, 7.633], [2.148, 8.829, 9.142], [10.772, 4.149, 7.717], [1.242, 3.634, 10.448], [9.458, 9.076, 3.246], [0.309, 8.655, 0.634], [10.286, 1.065, 5.133], [8.599, 7.282, 0.615], [8.656, 6.605, 4.642], [8.501, 3.701, 5.149], [4.066, 10.684, 5.794], [3.035, 10.276, 0.116], [0.211, 6.727, 9.656], [4.545, 10.305, 8.544], [1.008, 10.786, 2.396], [0.061, 5.649, 4.867], [7.96, 5.1, 2.559], [3.995, 8.128, 5.455], [7.372, 0.784, 5.168], [4.151, 1.918, 4.178], [1.95, 2.182, 2.177], [10.041, 4.935, 0.397], [6.134, 6.035, 10.99], [4.974, 7.438, 7.755], [1.801, 2.885, 5.059], [5.622, 6.992, 2.478], [6.782, 1.104, 10.733], [4.747, 4.847, 7.754]], "Sn": [[3.066, 1.424, 5.852], [7.952, 5.289, 0.514], [3.998, 6.265, 6.371], [8.351, 1.372, 1.02], [8.746, 1.931, 6.073], [2.737, 0.364, 1.707], [2.613, 9.515, 4.792], [10.401, 10.021, 1.811], [10.533, 6.862, 0.521], [0.116, 10.927, 6.528], [5.09, 9.294, 6.936], [0.772, 8.006, 7.997], [9.574, 4.922, 3.787], [4.093, 3.003, 8.624]]}}, "structure_relaxed_by_dft": {"cubic_cell_side_angstrom": 11.097, "positions_angstrom": {"In": [[10.377, 7.789, 4.804], [8.046, 10.01, 4.534], [1.726, 6.515, 3.268], [0.387, 2.465, 8.894], [6.79, 6.248, 3.912], [2.395, 8.257, 0.003], [5.713, 0.733, 3.668], [5.621, 2.696, 0.936], [2.402, 10.906, 9.114], [0.387, 1.57, 3.549], [1.833, 5.308, 9.356], [1.186, 4.556, 6.236], [8.584, 8.82, 7.538], [9.759, 11.078, 9.564], [7.573, 2.771, 9.526], [9.237, 5.582, 7.959], [7.615, 8.792, 10.604], [6.335, 3.951, 6.372], [0.615, 3.801, 1.238], [6.248, 6.083, 8.875], [3.224, 3.667, 3.464], [4.356, 5.904, 1.117], [5.114, 11.014, 10.45], [4.998, 8.89, 2.193]], "O": [[3.146, 7.63, 1.855], [5.748, 9.229, 0.256], [8.968, 10.324, 0.41], [3.593, 10.197, 3.109], [9.372, 1.907, 10.358], [7.953, 7.449, 8.975], [5.399, 5.293, 5.106], [10.632, 3.433, 2.96], [2.017, 6.357, 7.401], [10.22, 7.241, 7.053], [10.824, 6.44, 2.48], [6.979, 1.719, 2.411], [7.358, 5.584, 7.112], [7.623, 3.329, 0.581], [1.404, 9.281, 6.502], [2.792, 5.423, 4.903], [9.82, 0.854, 2.259], [1.617, 0.209, 4.885], [1.191, 8.316, 4.05], [9.677, 9.616, 5.836], [7.42, 2.546, 7.47], [7.934, 10.183, 8.998], [4.785, 4.133, 2.116], [5.49, 3.46, 9.948], [3.637, 1.424, 9.753], [8.121, 4.819, 9.565], [6.395, 9.922, 3.323], [0.653, 0.652, 9.941], [2.24, 3.627, 8.045], [4.589, 2.328, 6.831], [1.703, 0.948, 7.394], [10.646, 9.657, 8.264], [2.213, 4.932, 2.068], [3.16, 6.335, 10.527], [4.616, 0.917, 1.397], [6.934, 9.089, 6.201], [9.97, 1.181, 7.638], [2.155, 8.822, 9.133], [10.751, 4.129, 7.695], [1.253, 3.631, 10.436], [9.461, 9.072, 3.249], [0.312, 8.657, 0.634], [10.281, 1.067, 5.135], [8.61, 7.283, 0.601], [8.657, 6.609, 4.654], [8.526, 3.706, 5.155], [4.065, 10.686, 5.796], [3.036, 10.272, 0.113], [0.24, 6.733, 9.667], [4.545, 10.3, 8.542], [1.009, 10.784, 2.388], [0.063, 5.656, 4.867], [7.97, 5.112, 2.561], [3.987, 8.127, 5.447], [7.37, 0.787, 5.17], [4.152, 1.928, 4.185], [1.959, 2.185, 2.173], [10.047, 4.931, 0.399], [6.137, 6.036, 10.999], [4.976, 7.44, 7.742], [1.793, 2.881, 5.055], [5.619, 6.991, 2.5], [6.792, 1.105, 10.727], [4.711, 4.853, 7.76]], "Sn": [[3.061, 1.424, 5.849], [7.96, 5.291, 0.512], [3.984, 6.268, 6.364], [8.354, 1.376, 1.02], [8.743, 1.935, 6.074], [2.741, 0.363, 1.704], [2.609, 9.513, 4.787], [10.396, 10.018, 1.811], [10.542, 6.858, 0.524], [0.111, 10.923, 6.527], [5.093, 9.297, 6.931], [0.768, 8.0, 7.998], [9.58, 4.925, 3.787], [4.082, 3.009, 8.63]]}}, "run_times": ["melt and quench on the learned potential PET-MAD-S 1.6 (with VASP's single points, to correct its pressure), 6 runs (97 to 102 atoms): 2,914 to 6,738 s each on 16 vCPUs (AMD EPYC).", "r²SCAN+rVV10 relaxation in VASP, 6 runs (97 to 102 atoms): 578 to 2,314 s each on 16 vCPUs (AMD EPYC).", "r²SCAN response to a field in VASP, 4 runs (97 to 102 atoms): 1,902 to 4,080 s each on 16 vCPUs (AMD EPYC, Intel Xeon).", "r²SCAN+rVV10 force constants in VASP, 4 runs (97 to 102 atoms): 699 to 1,230 s each on 16 vCPUs (AMD EPYC).", "r²SCAN+rVV10 elastic constants in VASP, 6 runs (97 to 102 atoms): 1,122 to 2,299 s each on 16 vCPUs (AMD EPYC, Intel Xeon).", "HSE06 levels in VASP, 4 runs (97 to 102 atoms): 212 to 352 s each on 16 vCPUs (AMD EPYC, Intel Xeon).", "r²SCAN optical spectrum in VASP, 4 runs (97 to 102 atoms): 1,245 to 2,155 s each on 16 vCPUs (AMD EPYC, Intel Xeon)."]}